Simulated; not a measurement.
{"formula": "Sr2Cu2O5", "space_group": "Pbam", "property": "phonon-limited electrical resistivity", "method": {"name": "An attempt at harmonic phonons and their coupling to the electrons by linear response in r²SCAN, without spin–orbit coupling, and then at the Boltzmann equation, whose result our own script scales to the converged plasma energy", "program": "dft"}, "notes": ["The DFT code relaxed the crystal again in r²SCAN, where its volume is the same. Linear response gave its harmonic phonons and their coupling to the electrons, on a mesh that stands for a supercell 13 Å wide. The electrons' smearing of 0.4 eV, with which the phonons were calculated, can hide a weak charge-density wave. For the sums over the Fermi surface, the phonons and their coupling were interpolated onto a much denser mesh."], "caution": "Some of these results are doubtful; see the notes after them.", "structure": {"cell": {"a": 5.481, "b": 10.898, "c": 3.695}, "sites": [["Sr", "4g", 0.2168, 0.1348, 0], ["Cu", "4h", 0.2436, 0.3783, 0.5], ["O", "2b", 0, 0, 0.5], ["O", "4g", 0.2022, 0.4027, 0], ["O", "4h", 0.0105, 0.732, 0.5]], "relaxed_in": "r²SCAN", "starting_structure": "a calculated one from the Materials Project"}, "values": {"resistivity_300K_microohm_cm": null}, "ground_state": {"method": "r²SCAN", "program": "dft", "energy_above_hull_meV_per_atom": 55, "magnetic_order": "none"}, "notes_on_the_results": {"notes": ["No value is given. It is a semimetal or a poor metal, with a plasma energy of 1.4 eV in r²SCAN, whose few carriers depend too much on the functional and the mesh.", "The run's numbers follow all the same. They may be far off.", "By the Boltzmann equation, phonons give a perfect crystal 106 μΩ cm at 300 K, as the inverse of its mean conductivity. It is 185 along a, 335 along b and 50.5 along c.", "Carriers, in r²SCAN: a plasma energy of 1.39 eV, 0.18 states per eV per atom at the Fermi level, and a root mean square speed of 0.22 × 10⁶ m/s. The plasma energy is a root mean square over directions. It is 1.06 along a, 0.795 along b and 2.02 along c. The density of states is averaged over much less than 0.1 eV, and a mean over that range differs from it.", "Scattering: λ = 0.19, and λ_tr = 0.21 with each collision counted by how much it turns the current. Half of λ_tr comes from phonons under 28.8 meV. The lifetime, by Drude's formula, is 23.7 fs.", "In μΩ cm, the resistivity is 1207 λ_tr over the square of the plasma energy in eV, times 0.85 for how fully 300 K excites the phonons, and times 0.96 for the rest: the current favours the states that scatter least, and the bands change within kT of the Fermi level. With only the temperature and the phonons' excitation changed, as in Ziman's formula, it rises by 0.426% per K at 300 K, and falls to 11 μΩ cm at 77 K, where that formula errs high. Half of the resistivity at 77 K comes from phonons under 17.1 meV.", "The mean free path, weighted by the current, is 6.07 nm. A square wire 8 nm wide along c, the best of three directions at right angles, would have 71.5 μΩ cm, if its walls scatter every electron diffusely. Wires in other directions may differ: in our two tests on cubic metals, they gave up to 7% more in NiAl, and about twice as much in ReO₃.", "By Drude's formula, the resistivity is scaled from the plasma energy on the Fermi surface's mesh to the converged one. The mean free path isn't scaled, and its change with the mesh isn't given. With an eighth of the points on the mesh for the Fermi surface, the resistivity comes out 6% lower, and changes by up to 8% along single directions, and the wire's differs by 5%. That is usually mostly the coarser mesh's own error, and no error bar. The full mesh's density of states is within 3% of the converged one. The phonons' own mesh wasn't refined. At q = (0, 0.5, 0), q = (0, 0.5, 0.5), q = (0.5, 0.5, 0) and q = (0.5, 0.5, 0.5) in the reciprocal axes of the cell that is given, where a distortion would double the primitive cell, the phonons are merely interpolated, so an instability there could be missed.", "The remaining notes are on the crystal's structure and ground state.", "Learned potentials relaxed some other structures of this formula and put them higher, and DFT didn't calculate them, so one may still be lower.", "By the formula's charges, there are holes on its Cu or its anions, which r²SCAN may spread too far. So the real crystal may have moments or a gap, as most other salts with such holes do in our calculations."], "on_the_method": {"known_error": "In our tests it gave 0.35 to 1.6 times the measured resistivities of 37 compounds, and typically 0.85 times. Those runs had passed the checks that this one failed."}}, "run_times": {"this_property": ["r²SCAN single point (18 atoms, 48 k-points): 12 s on 4 vCPUs (AMD EPYC).", "r²SCAN single point (18 atoms, 420 k-points): 13 s on 16 vCPUs (AMD EPYC).", "r²SCAN relaxation (18 atoms, 180 k-points, 2 steps): 10 s on 16 vCPUs (AMD EPYC).", "r²SCAN DFPT electron–phonon coupling with its ground state, Boltzmann resistivity and Eliashberg equations (18 atoms, 216 k-points, 8-point q-mesh, 4,096-point fine k- and q-mesh): 5.0 h on 60 vCPUs (Intel Xeon).", "Together these used 303 vCPU-hours."]}}